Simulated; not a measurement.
{"formula": "Sc2Pt9Ag", "space_group": "P4/mmm", "property": "plasma frequency and Fermi velocity", "method": {"name": "r²SCAN", "program": "The DFT code and BoltzTraP2 26.3.1", "known_error": "In our tests on 28 metals, its plasma frequencies missed the measured ones by 13% in the median and were mostly too high, most of all in the magnets Fe and FeSn, at 1.7 and 2.6 times the measured."}, "notes": ["BoltzTraP2 interpolated the bands from 1791 irreducible k-points. The sums over the Fermi surface are at 300 K, without spin–orbit coupling. The plasma frequency is Drude's, unscreened. All electrons are taken to have one mean free path λ, which isn't calculated. Correlations that make electrons heavier are left out."], "values": {"plasma_frequency_eV": 4.81, "rms_fermi_velocity_1e5_m_per_s": 4.0, "resistivity_times_mean_free_path_1e-16_ohm_m2": 9.59, "lowest_plasma_frequency_eV": 3.76, "highest_plasma_frequency_eV": 5.26, "resistivity_times_mean_free_path_along_best_axis_1e-16_ohm_m2": 8.36, "resistivity_times_mean_free_path_along_worst_axis_1e-16_ohm_m2": 13.6}, "structure": {"cell": {"a": 3.97, "c": 11.97}, "sites": [["Sc", "2g", 0, 0, 0.3315], ["Pt", "1c", 0.5, 0.5, 0], ["Pt", "2e", 0, 0.5, 0.5], ["Pt", "2h", 0.5, 0.5, 0.335], ["Pt", "4i", 0, 0.5, 0.1692], ["Ag", "1a", 0, 0, 0]], "relaxed_in": "r²SCAN", "starting_structure": "a calculated one from the Alexandria database"}, "ground_state": {"method": "r²SCAN", "program": "dft", "energy_above_hull_meV_per_atom": 22, "magnetic_order": "none"}, "notes_on_the_results": {"notes": ["The plasma frequency is 5.26 eV in the ab plane and 3.76 along c, with a root mean square of 4.81. On their own k-mesh, these sums have 0.87 states per eV and atom at the Fermi level.", "The resistivity times λ is 8.36 × 10⁻¹⁶ Ω m² in the ab plane and 13.6 along c, with a harmonic mean of 9.59."]}, "run_times": {"this_property": ["r²SCAN single point with band energies (12 atoms, 256 k-points, bands at 56 k-points): 31 s on 4 vCPUs (Intel Xeon).", "r²SCAN single point with band energies, 10 runs (12 atoms, 256 k-points): from 8 s (bands at 126 k-points) to 29 s (bands at 702 k-points) on 16 vCPUs, summing to 3.4 min.", "BoltzTraP2, band interpolation and Boltzmann transport, 5 runs (12 atoms, 10 bands): from 4 s (56 irreducible k-points) to 42 s (1,791 irreducible k-points) on 4 vCPUs, summing to 65 s.", "Together these used 61 vCPU-minutes."]}}